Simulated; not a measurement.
{"film": "amorphous In–Ga oxide (In:Ga = 2:1)", "defect": "an oxygen vacancy", "method": "Plane-wave PAW DFT in VASP 6.6.1, with the potentials In_d, Ga_d_GW, Zn, O and H, at 450 eV, in a periodic amorphous cell of about 72 metal atoms, made self-consistent at the one k-point (¼, ¼, ¼). Each run begins with a rough one in PBEsol, which in a charged cell gives a BRMIX warning, as it starts from neutral atoms. Every run is a single point at a structure that r²SCAN relaxed in our DFT code, in a cell that a learned potential had quenched. A defect's structure is a minimum from a search about one site. It needn't be the lowest there, nor its charge the stable one. The cell has one defect for about 100 O, and a uniform background cancels any charge. Its O are matched to the perfect film's by the least movement, which also names any vacant site, and a distance from the defect is from the nearest of that site and its H. r²SCAN and LAK are meta-GGAs, and HSE06 is a screened hybrid. A quadrupole coupling, as NMR sees it, is C_Q = eQV_zz/h, where V_zz is the largest principal value in size of the electric field gradient at the nucleus, with the atoms at rest and no spin. η is that tensor's asymmetry, from 0 to 1, and near 1 the sign of C_Q means little. Q is 2.85783 for ²H, −25.58 for ¹⁷O, 772 for ¹¹⁵In, 107 for ⁷¹Ga and 122 for ⁶⁷Zn, in mb (Pyykkö, Mol. Phys. 116, 1328, 2018), the last good to 8%. The cores are frozen, so their polarisation is left out. The atoms described are any H, any hydroxyl's O, the nearest metal to any H on metal and, where electrons are trapped, the nearby metal or pair of metals whose spheres gain most s electrons in r²SCAN. Beside an H, those must also match the metals that hold the electrons in our DFT code. If that leaves no O or no metal, the most changed one is added, which is that within 4 Å whose 1s level the defect moves most, up or down. In, Ga and Zn count as bonded to O within 2.65, 2.35 and 2.5 Å, and to H within 2.45, 2.2 and 2.25, and H to O within 1.3.", "film's_making": "The film is modelled by 8 cubic, periodic and stoichiometric cells of 180 atoms, with no surface and no hydrogen of their own. A learned potential cooled each from a melt, at 10 K/ps from 1,900 to 700 K, at no pressure. r²SCAN relaxed the cells to zero pressure, though a cube keeps a shear stress of about 1 GPa, and aged them: it put a vacancy (neutral, and +2) or a proton at each O, or a hydride beside each metal atom, relaxed, undid that and relaxed again, and kept any form that was over 0.04 eV lower with no O–O or metal–metal bond. A wider search can still find lower ones. A sputtered or ALD film isn't made so, and its structure may differ.", "known_errors": "Against PySCF's r²SCAN with all electrons in 11 small molecules, the gradients at In, Ga and Zn were on average 10 to 12% too small with the usual potentials, and 2 to 4% with semicore ones, which free the next s and p shells. With either they were about 4% too small at O, and 3% too large at H. In four cells of amorphous InGaZnO₄, semicore potentials raised In's by 10%, Ga's by 9% and Zn's by 4%. No value here is corrected for that. In five defects' cells with the usual potentials, a cutoff of 600 eV or four k-points moved an element's in r²SCAN by under 1% on average. No larger cell was tried, and no second code has repeated a film.", "lab_check": "Against seven measured couplings of Zn, Ga and O in crystalline oxides and hydroxides, r²SCAN's median miss was 20%, which misses our bar of 15%, LAK's 20% and HSE06's 18%. r²SCAN's were 20 to 26% too small at three Ga, 43% at the one Zn, and up to 17% too large at three O. With semicore potentials, which we tried afterwards, its median miss was 18%. We found none at In or H, or in a film.", "series": "Quadrupole couplings: oxygen vacancies in amorphous In–Ga oxide (In:Ga = 2:1)", "cell": {"name": "cell 5, site 170", "atoms_with_no_defect": "In48 Ga24 O108", "side_Å": 13.2, "film's_density_g/cm³": 6.44}, "charge": "+2", "metals_about_the_vacant_site_in_the_perfect_film": "InGa2", "atoms_within_4_Å_of_the_defect_or_described_below,_by_their_numbers_in_this_cell,_xyz_in_Å": "the vacant site: 0.00 0.00 0.00; O 130: -0.54 -1.68 -0.45; Ga 68: 0.28 1.79 1.15; Ga 50: -0.14 -0.73 -2.02; O 88: -0.29 0.24 2.14; In 42: -1.81 -0.96 1.12; O 109: 1.64 1.70 -0.10; O 95: -1.02 2.50 0.04; O 119: -0.01 1.06 -2.55; O 151: -2.00 -0.65 -2.40; Ga 70: 1.37 2.12 -2.01; O 103: 3.02 -1.01 -0.60; O 153: -3.25 0.28 0.42; In 5: 0.25 -3.46 0.63; O 139: 1.34 -1.22 -3.08; O 75: -1.13 -2.71 2.08; O 93: 1.64 -2.54 2.03; Ga 69: 2.99 -1.85 1.03; In 9: 3.57 0.98 0.12; In 38: -3.03 2.07 -0.59; In 43: 0.36 -1.54 3.43; O 129: -0.15 2.78 2.68", "about_this_form": ["A wider search in r²SCAN has since found a lower form at this site and charge."], "nuclei": [{"nucleus": "¹⁷O of atom 130", "is": "the most changed O within 4 Å", "neighbours_(and_how_many_O_each_metal_has)": "Ga at 1.88 Å (4 O), In at 2.13 Å (5 O), In at 2.23 Å (5 O), In at 2.53 Å (6 O)", "from_the_defect_Å": 1.82, "in_the_perfect_film": "In at 2.10 Å (6 O), In at 2.12 Å (5 O), In at 2.21 Å (6 O), Ga at 2.29 Å (5 O)", "moved_from_there_Å": 0.74, "in_the_perfect_film_in_r²SCAN": {"C_Q_MHz": -1.93, "η": 0.94}, "C_Q_MHz": {"r²SCAN": -3.57, "LAK": -3.4, "HSE06": -3.69}, "η": {"r²SCAN": 0.81, "LAK": 0.78, "HSE06": 0.82}}, {"nucleus": "⁷¹Ga of atom 50", "is": "the most changed metal within 4 Å", "neighbours": "O at 1.87, 1.88, 1.89 and 1.89 Å; nearest metal In at 2.90 Å", "from_the_defect_Å": 2.15, "in_the_perfect_film": "O at 1.83, 1.88, 1.93, 1.94 and 2.29 Å; nearest metal In at 2.96 Å", "moved_from_there_Å": 0.33, "in_the_perfect_film_in_r²SCAN": {"C_Q_MHz": 14.9, "η": 0.79}, "C_Q_MHz": {"r²SCAN": 29.2, "LAK": 29.4, "HSE06": 30.1}, "η": {"r²SCAN": 0.42, "LAK": 0.41, "HSE06": 0.42}}], "other_atoms_within_4_Å": {"columns": "the atom (and its neighbours), its distance from the defect in Å, C_Q in MHz in the perfect film in r²SCAN, the same here in r²SCAN, LAK and HSE06, and η here in r²SCAN", "rows": ["Ga 68 (4 O, was 5 O) 2.14 -16.4 -19.9 -19.9 -20.7 1.00", "O 88 (In2Ga2) 2.17 1.57 -2.32 -2.18 -2.42 0.77", "In 42 (5 O, was 6 O) 2.33 228 319 316 334 0.70", "O 109 (InGa2) 2.37 6.20 6.03 5.57 6.29 0.54", "O 95 (In2Ga, was In3Ga) 2.70 4.54 4.84 4.56 5.00 0.49", "O 119 (InGa2) 2.76 5.57 6.18 5.89 6.36 0.31", "O 151 (In2Ga) 3.19 4.21 4.46 4.17 4.69 0.69", "Ga 70 (4 O) 3.23 14.0 18.1 18.3 18.9 0.47", "O 103 (In2Ga) 3.24 5.40 5.03 4.66 5.29 0.14", "O 153 (In4) 3.29 1.69 1.80 1.60 1.92 0.78", "In 5 (5 O) 3.53 139 301 300 314 0.32", "O 139 (In3Ga) 3.58 -3.14 -3.42 -3.33 -3.47 0.68", "O 75 (In4) 3.60 -1.80 1.27 1.19 1.32 0.85", "O 93 (In2Ga) 3.64 3.08 -2.87 -2.65 -3.01 0.82", "Ga 69 (4 O) 3.66 -22.1 -21.8 -21.8 -22.8 0.79", "In 9 (5 O) 3.71 260 -181 -178 -190 0.77", "In 38 (5 O) 3.72 -194 -218 -217 -233 0.57", "In 43 (6 O) 3.77 200 178 177 186 0.25", "O 129 (In2Ga2) 3.86 3.01 -2.20 -2.16 -2.18 0.62"]}, "run_times": ["r²SCAN ground state, with core levels and field gradients, in VASP, 2 runs (179 to 180 atoms): 672 to 916 s each on 16 vCPUs (AMD EPYC).", "LAK ground state, with core levels and field gradients, in VASP (179 atoms): 837 s on 16 vCPUs (AMD EPYC).", "HSE06 ground state, with core levels and field gradients, in VASP (179 atoms): 2,725 s on 16 vCPUs (Intel Xeon)."]}